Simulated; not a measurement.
{"formula": "MgFeAs2O7", "space_group": "P2_1/c", "property": "effective masses", "method": {"name": "r²SCAN+U without spin–orbit coupling or phonons, as the bare bands' conductivity masses, averaged over each edge's carriers at 300 K", "program": "The DFT code and BoltzTraP2 26.3.1"}, "notes": ["A carrier's mass is the harmonic mean over directions.", "The distance to the next band is the least at one k-point, among the states within 0.1 eV of the edge.", "The moments are held in their order, which a real crystal may have lost at 300 K. Another order, even of nearly the same energy, can halve or double a heavy mass.", "Values are capped at 50 mₑ. A heavier mass is only rough, and the interpolation's noise can make it far too light.", "These masses can depend strongly on the U, and with the same U two codes differed by a quarter in one of our tests. Real carriers in such a crystal may hop as small polarons, which are left out.", "Coordinates of k are in the reciprocal axes of the conventional cell.", "The remaining notes are on the crystal's structure and ground state.", "In our tests on oxides, the gap in r²SCAN with a U missed measured ones by 0.5 eV on average, and was about as often too wide as too narrow.", "r²SCAN+U can choose the wrong magnetic order, or give one to a crystal that really has none."], "caution": "Some of these results are doubtful; see the notes after them.", "structure": {"cell": {"a": 7.255, "b": 8.591, "c": 9.548, "beta": 114.83}, "sites": [["Mg", "4e", 0.2325, 0.067, 0.114], ["Fe", "4e", 0.298, 0.0596, 0.6687], ["As", "4e", 0.0467, 0.7366, 0.7301], ["As", "4e", 0.4783, 0.7296, 0.0365], ["O", "4e", 0.0135, 0.59, 0.6068], ["O", "4e", 0.1381, 0.2504, 0.7096], ["O", "4e", 0.0995, 0.596, 0.1691], ["O", "4e", 0.248, 0.6678, 0.8958], ["O", "4e", 0.3605, 0.2419, 0.5484], ["O", "4e", 0.4486, 0.6003, 0.6112], ["O", "4e", 0.4758, 0.0822, 0.3389]], "relaxed_in": "r²SCAN+U (U = 2.5 eV on Fe)", "starting_structure": "a calculated one from the Materials Project"}, "values": {"electron_mass_mₑ": 0.44, "electron_masses_by_direction_mₑ": {"at 12° from the normal to the ab plane": 0.41, "at 12° from a": 0.43, "along b": 0.47}, "electron_density_of_states_mass_mₑ": 0.43, "effective_density_of_conduction_states_at_300_K_per_cm3": 7.1e+18, "conduction_bottom_at": "Γ", "distance_to_the_next_conduction_band_of_its_spin_eV": 1.23, "hole_mass_mₑ": "over 50", "hole_masses_by_direction_mₑ": {"at 7° from c": "over 50", "along b": "over 50", "at 7° from the normal to the bc plane": "over 50"}, "hole_density_of_states_mass_mₑ": 22, "effective_density_of_valence_states_at_300_K_per_cm3": 2.6e+21, "valence_top_at": "zone-boundary point k = (0, 0.5, 0)", "distance_to_the_next_valence_band_of_its_spin_eV": 0.0}, "ground_state": {"method": "r²SCAN+U", "program": "dft", "energy_above_hull_meV_per_atom": 7, "magnetic_order": "antiferromagnetic"}, "notes_on_the_results": {"notes": ["Holes, whose edge lies at the zone-boundary point k = (0, 0.5, 0): 80 mₑ at 7° from c, 110 along b and 220 at 7° from the normal to the bc plane, with a harmonic mean of 110. Their density-of-states mass, with all bands and valleys, is 21.9 mₑ. At the edge's own wavevector, the next band of its spin lies 0.05 eV lower. Among the states within 0.1 eV of the edge, that vertical distance falls to zero.", "The interpolation failed our checks on a uniform k-mesh of 120 points, so these masses are from one of 280, with any finer points near the band edges.", "The remaining notes are on the crystal's structure and ground state.", "The crystal's relaxation moved far from the starting structure."], "on_the_method": {"known_error": "We have no test on magnets or on bands as narrow as its holes', whose masses depend strongly on the functional and the U, and whose real carriers often hop as small polarons."}}, "run_times": {"this_property": ["r²SCAN+U single point with band energies, 11 runs (44 atoms, 72 k-points, spin-polarised): from 1.9 min (bands at 39 k-points) to 10 min (bands at 320 k-points) on 16 vCPUs (AMD EPYC), summing to 68 min.", "BoltzTraP2, band interpolation and Boltzmann transport (44 atoms, 6 bands, 216 irreducible k-points): 3 s on 4 vCPUs (AMD EPYC).", "BoltzTraP2, band interpolation and Boltzmann transport (44 atoms, 6 bands, 697 irreducible k-points): 50 s on 32 vCPUs (AMD EPYC).", "Together these used 19 vCPU-hours."]}}